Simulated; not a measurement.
{"formula": "CaLa2Rh4As3", "space_group": "P-4m2", "property": "optical response and colour of a metal", "method": {"name": "r²SCAN", "program": "dft", "known_error": "In our tests on 21 metals, its reflectance near 633 nm missed the measured one by 4 percentage points in the median, but by 19 to 28 in copper, TiN and AuAl₂, and in an earlier test by 38 in VN."}, "notes": ["The spectrum is that of independent particles, without local fields or spin–orbit coupling. The free electrons' damping isn't calculated, but taken as 0.1 eV. The transitions between bands are smeared by 0.1 eV, and their lifetimes, which would smooth peaks and dips, are left out.", "A reflectance is a flat surface's at normal incidence, and the colour is that of its mirror reflection in daylight. They and ε are means over polarisations. The film is free-standing and has that mean ε, and the sunlight is AM1.5G. The sphere is far smaller than the wavelength, and a value for a range is a mean over photon energy.", "r²SCAN misplaces the f levels of La, so the transitions from or to them are unreliable.", "The lowest plasmon is taken as the first energy at which ε₁ rises through zero with an ε₂ under 2, or under 5 if that zero is sharp. The strongest peak of energy loss can lie far higher. Over 8 eV ε₁ often grazes zero, so the plasmon can be many eV wide, and another zero could have counted. Its energy hasn't been tested against measurement."], "structure": {"cell": {"a": 4.119, "c": 11.555}, "sites": [["Ca", "1a", 0, 0, 0], ["La", "2g", 0, 0.5, 0.2643], ["Rh", "1c", 0.5, 0.5, 0.5], ["Rh", "1d", 0, 0, 0.5], ["Rh", "2g", 0, 0.5, 0.8297], ["As", "1b", 0.5, 0.5, 0], ["As", "2g", 0, 0.5, 0.6221]], "relaxed_in": "r²SCAN", "starting_structure": "a calculated one from the Alexandria database"}, "values": {"unscreened_plasma_energy_of_free_electrons_eV": 1.81, "least_unscreened_plasma_energy_over_polarisations_eV": 1.74, "polarisation_of_plasmon_and_onset": "along c", "lowest_plasmon_eV": 13.51, "interband_onset_eV": null, "reflectance_percent": {"450 nm": 51, "550 nm": 51, "633 nm": 51, "650 nm": 49}, "permittivity_at_633_nm": {"ε1": 18, "ε2": 23}, "interband_ε2": {"0.5 eV": 19, "0.75 eV": 23, "1 eV": 26, "1.25 eV": 23, "1.5 eV": 13, "2 eV": 25, "3 eV": 16, "5 eV": 7.9}, "colour_CIELAB": {"L*": 77, "a*": 1, "b*": 1, "C*": 1}, "sunlight_absorbed_by_an_opaque_piece_percent": 51, "daylight_through_a_10_nm_film_percent": 20, "width_of_hyperbolic_range_eV": 0.0, "absorption_of_a_small_sphere_in_water_um2_per_um3": {"400 to 700 nm": 11, "700 to 1350 nm": 4.4}, "mean_interband_ε2_from_800_to_2500_nm": 22}, "ground_state": {"method": "r²SCAN", "program": "dft", "energy_above_hull_meV_per_atom": 71, "magnetic_order": "none"}, "notes_on_the_results": {"notes": ["The free electrons' plasma energy is 1.81 eV (1.7 across c and 1.9 along c). The plasmon is given for light polarised along c, where the crystal conducts best. That polarisation's ε₁ first rises through zero at 0.33 eV, but with an ε₂ of 33 that is too damped to count as a plasmon. The lowest zero that is sharp, or has little loss, is the plasmon at 13.51 eV.", "Up to 8 eV, the mean ε₂ of the transitions between bands has local peaks of 26 at 1.0 eV and 25 at 2.1 eV. For light polarised along c, the ε₂ of the transitions between bands is already over 1 at 0.3 eV, the lowest energy that is looked at, so no onset is given. A clear window, in which it stays under 1 just above the plasmon, is looked for only where the plasmon lies under 5 eV.", "At 633 nm, depending on the polarisation, it reflects 50% across c and 54% along c, a contrast of 4 points.", "Between 0.5 and 5 eV, a small sphere of it in water absorbs with its most prominent peak at 1.40 eV, where its cross-section for each volume is 6.1 μm² per μm³ and ε is 0.66 + 16i for the polarisation that absorbs most. By 5 eV that cross-section has risen further, to 57. The sphere's plasmon needs ε₁ near −3.5 and a small ε₂.", "From 2.58 eV to 3.91 eV, ε₁ is negative for one polarisation and positive for another, and that is the widest of several such stretches. But to count as hyperbolic it has to be larger in size than ε₂ in both, and no such range is 0.05 eV wide. Within that stretch it comes nearest at 2.76 eV, where ε is 3.1 + 17i across c and −3.1 + 19i along c."]}, "run_times": {"this_property": ["r²SCAN single point with independent-particle optics (10 atoms, 324 k-points, 162-point k-mesh for the optics, 179 bands, k·p interpolation between the k-points): 84 s on 4 vCPUs (AMD EPYC)."]}}